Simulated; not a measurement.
{"series": "Core levels after adsorption of H2O2 on hydroxylated SiO₂", "what_changes": "its form and face", "about": "These values are gathered from the members' own records, and the series may have further members that aren't given here. A pair of members is compared in the methods that have both. The methods disagree on it if two put it in opposite orders, each by more than any stated margin, and it's otherwise too close to tell if one is within that margin. Signs are counted likewise. A percentage is null where the mean size is within the margin. Agreement between methods doesn't show that they're right.", "quantities": [{"quantity": "O 1s binding energy from the clean face's vacuum level, in eV", "methods_and_checks": ["Plane-wave PAW DFT in VASP 6.6.1, as the difference of total energies with and without a core hole, corrected on a surface for the hole's periodic images. Each functional takes the same structure, which r²SCAN+rVV10 in our DFT code relaxed, mostly from a learned potential's proposal. Each element's binding energies are tied to one measured line, so the functionals' agreement on their size shows little, and it's their changes between members that test them. The runs have a frozen core, and on our test molecules r²SCAN's 2p shifts of Al, Si, P and S were on average 6 to 7% larger than all-electron PySCF's, by up to 0.6 eV, and some metals' were off by as large a share or more. A small shift whose initial- and final-state parts nearly cancel can be off by a larger one. A member with unlike atoms of an element gives the sort that its note names. Unless the quantity names an element, that atom can be of another element from one member to the next, as the one that binds comes first. Outside metals each face has its own zero, its vacuum level, so a change of binding energy between faces includes that of their potentials, and spectra wouldn't show it as it stands. Members can differ in their site and coverage, and their own records have the known errors."], "members": [{"member": "α-cristobalite SiO₂(101) with 4.9 single silanols per nm²", "note": "1s of O in H2O2 (which has no bond to the surface), bonded to H and O; the mean of 1 at 540.28 and 1 at 540.87 in r²SCAN; its own record has a doubt; its sort is unchecked against measurements. At least one line's energy was slow to settle, probably as electrons drifted into a level that the hole pulls down, so every functional's value may include some or all of that transfer.", "HSE06": 540.7, "PBEsol": 540.65}, {"member": "amorphous SiO₂ with 4.1 OH per nm²", "note": "1s of O in H2O2 (which has no bond to the surface), bonded to H and O; its own record has a doubt; its sort is unchecked against measurements. Its energy was slow to settle, probably as electrons drifted into a level that the hole pulls down, so every functional's value may include some or all of that transfer.", "HSE06": 540.11, "PBEsol": 539.99}]}, {"quantity": "shift from free H2O2's O bonded to H and O, in eV", "methods_and_checks": ["Plane-wave PAW DFT in VASP 6.6.1, as the difference of total energies with and without a core hole, corrected on a surface for the hole's periodic images. Each functional takes the same structure, which r²SCAN+rVV10 in our DFT code relaxed, mostly from a learned potential's proposal. Each element's binding energies are tied to one measured line, so the functionals' agreement on their size shows little, and it's their changes between members that test them. The runs have a frozen core, and on our test molecules r²SCAN's 2p shifts of Al, Si, P and S were on average 6 to 7% larger than all-electron PySCF's, by up to 0.6 eV, and some metals' were off by as large a share or more. A small shift whose initial- and final-state parts nearly cancel can be off by a larger one. A member with unlike atoms of an element gives the sort that its note names. Unless the quantity names an element, that atom can be of another element from one member to the next, as the one that binds comes first. Outside metals each face has its own zero, its vacuum level, so a change of binding energy between faces includes that of their potentials, and spectra wouldn't show it as it stands. Members can differ in their site and coverage, and their own records have the known errors."], "members": [{"member": "α-cristobalite SiO₂(101) with 4.9 single silanols per nm²", "note": "1s of O in H2O2 (which has no bond to the surface), bonded to H and O; the mean of 1 at -0.59 and 1 at -0.00 in r²SCAN; counted from free H2O2's O bonded to H and O; its own record has a doubt; its sort is unchecked against measurements. At least one line's energy was slow to settle, probably as electrons drifted into a level that the hole pulls down, so every functional's value may include some or all of that transfer.", "HSE06": -0.19, "PBEsol": -0.32}, {"member": "amorphous SiO₂ with 4.1 OH per nm²", "note": "1s of O in H2O2 (which has no bond to the surface), bonded to H and O; counted from free H2O2's O bonded to H and O; its own record has a doubt; its sort is unchecked against measurements. Its energy was slow to settle, probably as electrons drifted into a level that the hole pulls down, so every functional's value may include some or all of that transfer.", "HSE06": -0.78, "PBEsol": -0.98}]}]}